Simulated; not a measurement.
{"material": "amorphous Al₀.₉Y₀.₁O₁.₅ on monolayer MoS₂", "family": "amorphous insulators on monolayer channels", "design": {"channel": "MoS2", "host": "Al", "guest": "Y", "share": 0.1, "nitrogen": 0}, "what": "one cell of amorphous Al₀.₉Y₀.₁O₁.₅", "formula": "Al43Y5O72", "method": "Quenched from the melt with the learned potential PET-MAD, which also gave the vibrations, and relaxed with its cell in r²SCAN (our DFT code). The gap with vibrations is from one snapshot, so its difference from the gap at rest is noisy. A gap is at Γ. It passes over one filled level for every 20 anions, and up to as many empty ones that are spread over fewer than ten atoms. Our DFT code is version 0.2.0, and VASP is version 6.6.1, in our patched build r10. PET-MAD gives forces in two ways, as the gradient of its energy and by a quicker direct prediction, which needn't agree with it. This cell was quenched with the gradient, and the glasses in the method's own check against measurements with the direct forces. The optical permittivity is from r²SCAN in VASP.", "check_against_measurements": {"summary": "This method failed its check, against 20 barriers for holes by photoemission on MoS₂ and WS₂ of one or more layers. A change of insulator was 1.31 eV off (root mean square), where 0.5 was allowed and predicting no change gives 1.28. The values were 1.0 eV off, and the worst, one each of TiO₂ and ZnO, 2.5 eV. Three changes of channel on silica were 0.95 eV off, against 0.57. Six conduction edges by internal photoemission were from 0.4 eV too low to 1.4 eV too high. These figures are from before hydrogen was tethered to the anions in the melt. The channel's gap, which the barrier for electrons subtracts, is unchecked, as are the density, the permittivity and the bonds.", "properties": {}}, "caveats": ["By our own rule, a cell is partly crystallised if its cations' strongest Bragg peak is over half a perfect crystal's. Glassy ones have 0.15 to 0.4 of it, and some lie between.", "The hybrid's gaps of these glasses can miss those of real films by about 2 eV either way. Silica's is 9.9 eV against a measured 8.9 (Afanas'ev and Stesmans, 2000)."], "quench_ps": 13.8, "partly_crystallised": false, "density_g_cm3": 3.428, "optical_permittivity_zz": 2.917, "gap_ev": {"r2scan": 4.329, "hse06": 5.391, "dielectric_dependent_pbe0": 7.05, "dielectric_dependent_pbe0_with_vibrations": 6.714}, "cations": {"Al": {"anions_around": 4.605, "median_bond_angstrom": 1.816}, "Y": {"anions_around": 7.6, "median_bond_angstrom": 2.314}}, "largest_force_left_ev_angstrom": 0.04, "structure_from_learned_potential": {"lattice_angstrom": [[11.036, 0.0, 0.0], [0.0, 11.036, 0.0], [0.0, 0.0, 11.036]], "sites_fractional": [["O", 0.4859, 0.2134, 0.729], ["Al", 0.8724, 0.7956, 0.2902], ["Al", 0.3398, 0.305, 0.1966], ["Al", 0.9928, 0.8776, 0.8303], ["Al", 0.4501, 0.5048, 0.7623], ["O", 0.3204, 0.8162, 0.8283], ["O", 0.841, 0.4791, 0.0111], ["O", 0.8318, 0.1439, 0.5879], ["O", 0.5889, 0.0212, 0.1998], ["Al", 0.7466, 0.0194, 0.13], ["O", 0.4388, 0.8702, 0.3435], ["Al", 0.0466, 0.7257, 0.0674], ["O", 0.8683, 0.3303, 0.7118], ["O", 0.8127, 0.3812, 0.232], ["Al", 0.6858, 0.1883, 0.9525], ["Al", 0.9616, 0.1077, 0.4286], ["O", 0.6369, 0.61, 0.9073], ["Al", 0.0838, 0.9297, 0.2897], ["O", 0.6624, 0.5169, 0.4567], ["Al", 0.5166, 0.4916, 0.5162], ["O", 0.7061, 0.0126, 0.9765], ["O", 0.0833, 0.6702, 0.412], ["O", 0.6501, 0.7194, 0.5954], ["O", 0.5669, 0.4577, 0.6661], ["O", 0.1092, 0.4163, 0.6399], ["O", 0.0365, 0.3485, 0.0978], ["Al", 0.9389, 0.4737, 0.1551], ["O", 0.4872, 0.2787, 0.2632], ["Al", 0.1436, 0.1139, 0.612], ["O", 0.0078, 0.8166, 0.1918], ["O", 0.3, 0.6904, 0.2798], ["O", 0.6478, 0.8306, 0.8321], ["Al", 0.9655, 0.3747, 0.5891], ["O", 0.8861, 0.1179, 0.1437], ["O", 0.3595, 0.0969, 0.3957], ["O", 0.2785, 0.0142, 0.62], ["O", 0.8079, 0.1339, 0.3644], ["O", 0.4154, 0.8734, 0.0783], ["Al", 0.7719, 0.6152, 0.5515], ["Al", 0.4309, 0.2528, 0.874], ["O", 0.3061, 0.4261, 0.1012], ["O", 0.424, 0.3599, 0.4943], ["Al", 0.5995, 0.8884, 0.2885], ["Al", 0.5205, 0.1561, 0.1455], ["Al", 0.1513, 0.4521, 0.0234], ["Y", 0.6872, 0.5309, 0.2644], ["Al", 0.2416, 0.1067, 0.2718], ["Al", 0.2896, 0.7042, 0.9347], ["Al", 0.3017, 0.8201, 0.1806], ["O", 0.2561, 0.2313, 0.6014], ["O", 0.8506, 0.7099, 0.4412], ["O", 0.5788, 0.4748, 0.1012], ["O", 0.993, 0.5046, 0.8279], ["Al", 0.9542, 0.583, 0.3871], ["O", 0.8806, 0.9824, 0.7912], ["O", 0.119, 0.9556, 0.864], ["Al", 0.1566, 0.4727, 0.7816], ["Al", 0.6017, 0.8659, 0.5673], ["O", 0.5203, 0.1838, 0.9813], ["O", 0.037, 0.0273, 0.5461], ["O", 0.9202, 0.2317, 0.9149], ["O", 0.7244, 0.1445, 0.8007], ["Al", 0.7985, 0.2267, 0.2348], ["Al", 0.7183, 0.976, 0.8051], ["O", 0.1676, 0.3521, 0.8914], ["Al", 0.3562, 0.1368, 0.6848], ["Al", 0.1136, 0.3616, 0.3675], ["O", 0.0201, 0.2706, 0.4696], ["O", 0.5967, 0.1818, 0.4937], ["O", 0.2192, 0.9589, 0.1928], ["O", 0.0605, 0.5699, 0.089], ["Y", 0.5742, 0.7814, 0.0132], ["O", 0.2018, 0.7753, 0.0498], ["Al", 0.992, 0.1999, 0.057], ["O", 0.702, 0.347, 0.8902], ["Al", 0.8802, 0.3852, 0.8711], ["Al", 0.9285, 0.6484, 0.805], ["O", 0.9534, 0.7523, 0.9355], ["Y", 0.6679, 0.279, 0.6648], ["Y", 0.2628, 0.9831, 0.9801], ["O", 0.2239, 0.2734, 0.2949], ["O", 0.4252, 0.6063, 0.4547], ["Al", 0.141, 0.197, 0.8691], ["O", 0.58, 0.7173, 0.2501], ["Al", 0.3401, 0.9448, 0.4678], ["Al", 0.8917, 0.1464, 0.7469], ["O", 0.863, 0.6206, 0.2391], ["Al", 0.2663, 0.3883, 0.5713], ["O", 0.6652, 0.9845, 0.6473], ["Al", 0.3598, 0.7663, 0.6802], ["O", 0.2129, 0.5699, 0.9013], ["O", 0.0173, 0.4625, 0.3016], ["O", 0.4447, 0.4124, 0.8956], ["O", 0.6595, 0.9293, 0.4306], ["Al", 0.4352, 0.4958, 0.0341], ["O", 0.0586, 0.1675, 0.7364], ["O", 0.8951, 0.5015, 0.5195], ["Al", 0.685, 0.4786, 0.9786], ["O", 0.1974, 0.8959, 0.4101], ["O", 0.081, 0.0929, 0.3104], ["O", 0.7531, 0.871, 0.2023], ["O", 0.3012, 0.1531, 0.8428], ["Al", 0.2374, 0.6302, 0.4361], ["O", 0.2169, 0.4661, 0.4392], ["O", 0.3495, 0.1521, 0.1416], ["Al", 0.7163, 0.0712, 0.4985], ["O", 0.1284, 0.1366, 0.0156], ["O", 0.9437, 0.9163, 0.3772], ["Al", 0.4645, 0.2238, 0.4171], ["O", 0.2452, 0.7144, 0.5801], ["O", 0.4422, 0.8651, 0.5784], ["O", 0.6844, 0.2024, 0.1223], ["Al", 0.6429, 0.6842, 0.7596], ["O", 0.4714, 0.6603, 0.7408], ["Y", 0.0527, 0.8229, 0.5354], ["Al", 0.4465, 0.7098, 0.3393], ["O", 0.7929, 0.6164, 0.7234], ["O", 0.4181, 0.648, 0.0109], ["O", 0.9972, 0.7622, 0.7157], ["O", 0.3103, 0.4695, 0.7012]]}, "structure_after_r2scan": {"lattice_angstrom": [[11.144, -0.263, -0.232], [-0.263, 10.749, 0.044], [-0.232, 0.044, 11.16]], "sites_fractional": [["O", 0.4679, 0.2122, 0.7276], ["Al", 0.8822, 0.7851, 0.2868], ["Al", 0.3465, 0.3056, 0.1958], ["Al", 0.9925, 0.8942, 0.8254], ["Al", 0.426, 0.5113, 0.7652], ["O", 0.3409, 0.8297, 0.8393], ["O", 0.8382, 0.4908, 0.0153], ["O", 0.8371, 0.1941, 0.5946], ["O", 0.6101, 0.0224, 0.199], ["Al", 0.7439, 0.9888, 0.114], ["O", 0.4521, 0.8911, 0.3306], ["Al", 0.0451, 0.7245, 0.0574], ["O", 0.8369, 0.3512, 0.7313], ["O", 0.816, 0.3769, 0.2381], ["Al", 0.679, 0.2185, 0.9549], ["Al", 0.9823, 0.0825, 0.4014], ["O", 0.6398, 0.6311, 0.8991], ["Al", 0.1018, 0.912, 0.2834], ["O", 0.6624, 0.491, 0.4662], ["Al", 0.523, 0.4991, 0.5279], ["O", 0.6864, 0.957, 0.9677], ["O", 0.0886, 0.6723, 0.4241], ["O", 0.6475, 0.7013, 0.5761], ["O", 0.5585, 0.4796, 0.6842], ["O", 0.073, 0.3707, 0.6435], ["O", 0.0317, 0.3425, 0.1041], ["Al", 0.9408, 0.4727, 0.1598], ["O", 0.4964, 0.2874, 0.2612], ["Al", 0.0836, 0.1922, 0.6003], ["O", 0.0119, 0.8101, 0.1845], ["O", 0.3155, 0.7025, 0.3102], ["O", 0.6287, 0.8355, 0.7625], ["Al", 0.9189, 0.3559, 0.5947], ["O", 0.8695, 0.1047, 0.1363], ["O", 0.3715, 0.1056, 0.3996], ["O", 0.3358, 0.972, 0.6311], ["O", 0.8268, 0.1276, 0.3657], ["O", 0.4224, 0.8783, 0.081], ["Al", 0.7751, 0.6079, 0.545], ["Al", 0.4243, 0.2503, 0.8729], ["O", 0.3064, 0.4243, 0.0983], ["O", 0.4371, 0.352, 0.5053], ["Al", 0.6199, 0.8832, 0.2953], ["Al", 0.5276, 0.1533, 0.1422], ["Al", 0.1472, 0.443, 0.0199], ["Y", 0.6888, 0.5306, 0.2742], ["Al", 0.2509, 0.1026, 0.276], ["Al", 0.2764, 0.7017, 0.9262], ["Al", 0.3483, 0.8347, 0.2127], ["O", 0.2443, 0.2119, 0.6014], ["O", 0.8488, 0.6989, 0.4321], ["O", 0.5805, 0.4936, 0.1], ["O", 0.99, 0.5095, 0.8264], ["Al", 0.9601, 0.577, 0.3915], ["O", 0.8729, 0.9947, 0.8071], ["O", 0.1261, 0.9794, 0.8435], ["Al", 0.139, 0.4466, 0.7771], ["Al", 0.6267, 0.8655, 0.5789], ["O", 0.5161, 0.1775, 0.9778], ["O", 0.0401, 0.0413, 0.5481], ["O", 0.8876, 0.2401, 0.929], ["O", 0.7053, 0.1464, 0.8152], ["Al", 0.796, 0.2165, 0.2322], ["Al", 0.7136, 0.9771, 0.8021], ["O", 0.1491, 0.3319, 0.8958], ["Al", 0.336, 0.1177, 0.6928], ["Al", 0.12, 0.3572, 0.3633], ["O", 0.0325, 0.2516, 0.4515], ["O", 0.6149, 0.1925, 0.4848], ["O", 0.2358, 0.9467, 0.1975], ["O", 0.064, 0.5661, 0.0825], ["Y", 0.5315, 0.8005, 0.9409], ["O", 0.1882, 0.7825, 0.0201], ["Al", 0.9818, 0.1928, 0.0572], ["O", 0.6831, 0.3691, 0.891], ["Al", 0.8688, 0.4023, 0.881], ["Al", 0.9302, 0.6561, 0.7966], ["O", 0.9523, 0.7604, 0.9262], ["Y", 0.6468, 0.2835, 0.6695], ["Y", 0.2622, 0.9775, 0.9957], ["O", 0.2347, 0.2754, 0.2949], ["O", 0.4144, 0.5965, 0.4805], ["Al", 0.1318, 0.1602, 0.869], ["O", 0.587, 0.7118, 0.3092], ["Al", 0.3622, 0.9516, 0.4663], ["Al", 0.8723, 0.1663, 0.7695], ["O", 0.8714, 0.614, 0.2378], ["Al", 0.2894, 0.3683, 0.5643], ["O", 0.6903, 0.0081, 0.6376], ["Al", 0.3657, 0.798, 0.6781], ["O", 0.2098, 0.5574, 0.8874], ["O", 0.0272, 0.4645, 0.3034], ["O", 0.4355, 0.4138, 0.8962], ["O", 0.6772, 0.9329, 0.4374], ["Al", 0.4338, 0.4994, 0.0331], ["O", 0.0294, 0.1726, 0.7478], ["O", 0.8906, 0.492, 0.5152], ["Al", 0.6828, 0.5025, 0.9813], ["O", 0.2141, 0.9103, 0.4128], ["O", 0.091, 0.0813, 0.2869], ["O", 0.7592, 0.8574, 0.2098], ["O", 0.2939, 0.1473, 0.8475], ["Al", 0.2423, 0.6292, 0.4499], ["O", 0.2158, 0.4576, 0.4553], ["O", 0.3551, 0.1485, 0.1446], ["Al", 0.7348, 0.087, 0.4968], ["O", 0.1079, 0.118, 0.0202], ["O", 0.9666, 0.9064, 0.3738], ["Al", 0.482, 0.2298, 0.4126], ["O", 0.2482, 0.7236, 0.5899], ["O", 0.4656, 0.8357, 0.5408], ["O", 0.6809, 0.2196, 0.1142], ["Al", 0.6359, 0.6624, 0.7384], ["O", 0.4585, 0.6706, 0.7443], ["Y", 0.0806, 0.8382, 0.5446], ["Al", 0.4601, 0.7287, 0.3975], ["O", 0.7935, 0.617, 0.7151], ["O", 0.4062, 0.6496, 0.0019], ["O", 0.9949, 0.7789, 0.7108], ["O", 0.2924, 0.449, 0.6992]]}, "run_times": ["r²SCAN and HSE06 on the channel in our DFT code, 2 runs (3 to 12 atoms): 8 to 30 s each on 16 vCPUs (AMD EPYC, Intel Xeon).", "melt and quench of the film with PET-MAD, 16 runs (142 atoms): 984 to 2,576 s each on 4 vCPUs (AMD EPYC, Intel Xeon).", "relaxation of the sheet on the film with PET-MAD and D3, 16 runs (178 atoms): 460 to 798 s each on 4 vCPUs (AMD EPYC, Intel Xeon).", "r²SCAN+rVV10 relaxation of the stack in our DFT code, 16 runs (178 atoms): 43 to 178 s each on 16 vCPUs (AMD EPYC, Intel Xeon).", "melt, quench and vibrations of the glass with PET-MAD, on its energy's gradient, 6 runs (120 atoms): 4,502 to 6,477 s each on 4 vCPUs (AMD EPYC).", "r²SCAN relaxation of the glass in our DFT code, 6 runs (120 atoms): 83 to 500 s each on 16 vCPUs (AMD EPYC, Intel Xeon).", "levels of the glass in our DFT code, once with HSE06 and twice with dielectric-dependent PBE0, 6 runs (120 atoms): 126 to 377 s each on 16 vCPUs (AMD EPYC, Intel Xeon)."]}